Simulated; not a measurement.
{"formula": "BaRhAs2", "space_group": "Cmcm", "property": "relaxed structure and formation energy", "method": {"name": "r²SCAN", "program": "dft", "known_error": "On compounds other than oxides and halides in our tests, it missed measured formation enthalpies by 0.06 eV per atom and volumes by 1.6% on average. Its competing phases and elements may have used any of our builds. Put on one zero, their energies agreed within 0.13 meV per atom in nine of ten, but about one magnetic run in fifty ended in another state."}, "notes": ["A learned potential took the relaxation's first steps, and DFT finished it. No distortion of lower symmetry was looked for, except any that an order of spins or orbitals brings, so the crystal may be unstable against one.", "The hull is built from a list of measured and predicted phases of these elements, in the same method. Most of those were relaxed by a learned potential and then loosely by DFT, which in a few left the potential's cell as it was.", "In our tests the cohesive energies of 22 transition metals missed by 0.4 eV per atom on average, and a compound carries its elements' errors in proportion.", "The states at the Fermi level are averaged over about 0.1 eV.", "A label such as As1 counts that element's sites, in the structure's order.", "The formation energy is relative to bcc Ba, fcc Rh and black As (not its usual form).", "Our list of phases has no other structure of this formula, so none was compared."], "structure": {"cell": {"a": 4.656, "b": 17.219, "c": 4.564}, "sites": [["Ba", "4c", 0, 0.1034, 0.25], ["Rh", "4c", 0, 0.3093, 0.25], ["As", "4c", 0, 0.453, 0.25], ["As", "4c", 0, 0.7498, 0.25]], "relaxed_in": "r²SCAN", "before_relaxation": {"source": "a calculated one from the Alexandria database", "space_group": "Cmcm", "cell": {"a": 4.675, "b": 17.437, "c": 4.578}, "sites": [["Ba", "4c", 0, 0.1044, 0.25], ["Rh", "4c", 0, 0.3123, 0.25], ["As", "4c", 0, 0.4548, 0.25], ["As", "4c", 0, 0.7506, 0.25]]}}, "values": {"formation_energy_eV_per_atom": -0.924, "energy_above_hull_meV_per_atom": 50, "cohesive_energy_eV_per_atom": 4.23, "band_gap_eV": 0.0, "states_at_fermi_level_per_eV_per_atom": 0.45, "unenhanced_sommerfeld_coefficient_mJ_per_K2_per_mol_of_atoms": 1.05, "density_g_per_cm3": 7.08, "volume_Å3_per_atom": 22.87, "magnetic_order": "none", "dimensions_of_bonding": 3, "is_polar": false, "nearest_neighbours_Å": {"Rh–As": 2.47, "Ba–As": 3.4}, "neighbours": {"Ba": "10 As at 3.40 to 3.48 Å", "Rh": "5 As (1 at 2.47, 2 at 2.50 and 2 at 2.54 Å) [RhAs₅ square pyramid]", "As1": "1 Rh at 2.47 Å, 2 As at 2.80 Å and 6 Ba (4 at 3.40 and 2 at 3.48 Å)", "As2": "4 Rh (2 at 2.50 and 2 at 2.54 Å) and 4 Ba (2 at 3.41 and 2 at 3.43 Å)"}, "shortest_distances_of_other_pairs_Å": {"Ba–Rh": 3.55, "Rh–Rh": 3.85}, "lowest_mixture_of_other_formulas": [{"formula": "BaRh2As2", "space_group": "I4/mmm", "share_of_atoms": 0.5, "formation_energy_eV_per_atom": -0.937, "structure_is_from": "the Materials Project"}, {"formula": "Ba3As4", "space_group": "Fdd2", "share_of_atoms": 0.35, "formation_energy_eV_per_atom": -1.203, "structure_is_by_analogy": true}, {"formula": "RhAs2", "space_group": "P2_1/c", "share_of_atoms": 0.15, "formation_energy_eV_per_atom": -0.568, "structure_is_from": "the Materials Project"}], "energy_above_that_mixture_meV_per_atom": 50}, "notes_on_the_results": {"notes": ["Through its 10 As, Ba shares faces with 6 Ba and 5 Rh, edges with 8 Ba, and corners with 4 Ba and 6 Rh. Through its 5 As, Rh shares faces with 5 Ba, edges with 4 Rh, and corners with 6 Ba and 4 Rh (Rh–As–Rh 132°).", "The relaxed crystal is itself among the listed phases, one from Alexandria.", "No lower state came from starting with parallel or opposed spins."]}, "run_times": {"relaxation_and_ground_state": ["The learned potential PET-MAD, first guess at the structure, which DFT may not use (8 atoms): 12 s on 4 vCPUs (AMD EPYC).", "r²SCAN single point, 8 runs (8 atoms): from 9 s (160 k-points, light settings) to 36 s (160 k-points, spin-polarised, light settings) on 4 vCPUs (AMD EPYC), summing to 2.4 min.", "r²SCAN single point, 4 runs (16 atoms, spin-polarised, light settings): from 6 s (80 k-points) to 15 s (98 k-points) on 16 vCPUs (AMD EPYC), summing to 43 s.", "r²SCAN relaxation (8 atoms, 224 k-points, 5 steps): 10 s on 16 vCPUs (AMD EPYC).", "r²SCAN single point with band energies (8 atoms, 280 k-points, bands at 220 k-points): 11 s on 16 vCPUs (AMD EPYC).", "Together these used 27 vCPU-minutes."]}}